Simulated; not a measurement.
{"formula": "Rb2KScF6", "space_group": "I4/m", "property": "phonon spectrum", "method": {"name": "harmonic phonons by finite displacements in r²SCAN", "program": "Our DFT code for the forces and phonopy 4.13 for the interpolation, with our own scripts for the force constants and sums", "known_error": "In our tests of r²SCAN, 11 of 136 crystals with a measured structure had an imaginary mode, and in 7 crystals whose lowest mode was at 20i to 73i cm⁻¹, VASP's lay within 9 cm⁻¹ of it."}, "notes": ["The LO–TO splitting is from Born charges and ε∞ found by perturbation theory in our DFT code with r²SCAN.", "The optical frequencies at Γ are without the shift of the longitudinal modes.", "The zone's boundary is listed only where a wave doubles the cell.", "A negative frequency is an imaginary one.", "Wavevectors q are in the reciprocal axes of the conventional cell.", "The remaining notes are on the crystal's structure and ground state.", "The gap of a halide in r²SCAN is typically 25 to 35% too narrow, by our tests."], "caution": "Some of these results are doubtful; see the notes after them.", "structure": {"cell": {"a": 6.298, "c": 9.151}, "sites": [["Rb", "4d", 0, 0.5, 0.25], ["K", "2a", 0, 0, 0], ["Sc", "2b", 0, 0, 0.5], ["F", "4e", 0, 0, 0.2789], ["F", "8h", 0.2239, 0.3379, 0]], "relaxed_in": "r²SCAN", "starting_structure": "a measured one from the Crystallography Open Database"}, "values": {"has_imaginary_modes": null, "highest_frequency_cm-1": 544, "optical_frequencies_at_gamma_cm-1": [17, 17, 73, 73, 81, 81, 88, 107, 108, 122, 122, 151, 169, 170, 170, 222, 222, 235, 259, 259, 262, 395, 396, 459, 461, 461, 507], "highest_longitudinal_frequency_at_gamma_cm-1": 544, "frequencies_at_zone_boundary_cm-1": {"q = (1/2, 0, 1/2)": [-3, 30, 46, 55, 57, 63, 76, 82, 88, 102, 106, 126, 139, 148, 157, 159, 166, 176, 215, 224, 249, 252, 253, 271, 398, 399, 458, 462, 507, 536], "q = (1/2, 1/2, 0)": [17, 41, 55, 59, 65, 67, 69, 72, 86, 95, 96, 111, 125, 135, 148, 167, 172, 173, 208, 220, 246, 266, 267, 286, 394, 430, 463, 470, 492, 506], "q = (0, 0, 1)": [32, 32, 39, 39, 57, 70, 73, 73, 87, 87, 108, 122, 122, 129, 154, 168, 175, 175, 208, 208, 249, 265, 265, 294, 399, 433, 463, 463, 484, 504]}, "dispersion_cm-1": {"(ζ, 0, 0)": {"ζ = 0": [0, 0, 0, 17, 17, 73, 81, 81, 88, 100, 107, 108, 122, 128, 151, 169, 170, 201, 222, 222, 235, 259, 262, 266, 395, 396, 459, 461, 507, 544], "ζ = 1/12*": [-4, 11, 18, 18, 22, 73, 80, 81, 88, 94, 108, 112, 123, 128, 151, 169, 170, 200, 222, 223, 234, 259, 262, 265, 395, 396, 459, 461, 507, 543], "ζ = 1/2*": [27, 30, 37, 48, 56, 70, 73, 84, 85, 95, 101, 119, 144, 149, 151, 160, 168, 179, 215, 225, 237, 252, 266, 277, 398, 402, 461, 467, 507, 525], "ζ = 1": [32, 32, 39, 39, 57, 70, 73, 73, 87, 87, 108, 122, 122, 129, 154, 168, 175, 175, 208, 208, 249, 265, 265, 294, 399, 433, 463, 463, 484, 504]}, "(ζ, ζ, 0)": {"ζ = 0": [0, 0, 0, 17, 17, 73, 81, 81, 88, 100, 107, 108, 122, 128, 151, 169, 170, 201, 222, 222, 235, 259, 262, 266, 395, 396, 459, 461, 507, 544], "ζ = 1/6*": [-8, 23, 29, 38, 49, 72, 76, 80, 82, 86, 106, 121, 127, 137, 150, 169, 171, 187, 218, 229, 233, 257, 264, 268, 395, 400, 460, 464, 508, 536], "ζ = 1/4*": [-4, 33, 37, 49, 57, 70, 73, 79, 82, 87, 104, 121, 130, 145, 150, 168, 170, 173, 214, 229, 235, 260, 266, 271, 395, 406, 461, 467, 507, 526], "ζ = 1/2": [17, 41, 55, 59, 65, 67, 69, 72, 86, 95, 96, 111, 125, 135, 148, 167, 172, 173, 208, 220, 246, 266, 267, 286, 394, 430, 463, 470, 492, 506]}, "(0, 0, ζ)": {"ζ = 0": [0, 0, 0, 17, 17, 73, 73, 81, 81, 88, 107, 122, 122, 123, 151, 170, 170, 210, 222, 222, 235, 259, 259, 270, 395, 396, 461, 461, 507, 542], "ζ = 1/4": [-6, -6, 29, 29, 42, 72, 72, 81, 81, 84, 105, 123, 123, 133, 152, 170, 170, 200, 220, 220, 237, 260, 260, 270, 396, 397, 461, 461, 507, 537], "ζ = 1/2*": [12, 12, 40, 40, 64, 70, 70, 74, 81, 81, 110, 124, 124, 147, 152, 172, 172, 172, 216, 216, 242, 262, 262, 275, 397, 406, 462, 462, 506, 523], "ζ = 1": [32, 32, 39, 39, 57, 70, 73, 73, 87, 87, 108, 122, 122, 129, 154, 168, 175, 175, 208, 208, 249, 265, 265, 294, 399, 433, 463, 463, 484, 504]}}, "density_of_states": {"bin_width_cm-1": 40, "percent_of_modes": [7, 17, 14, 12, 10, 9, 10, 1, 0, 4, 3, 7, 5, 2], "percent_imaginary": 0.1}, "mean_frequency_cm-1": null, "zero_point_energy_meV_per_atom": null, "vibrational_entropy_J_per_K_mol_atoms": null, "isochoric_heat_capacity_J_per_K_mol_atoms": null}, "measured": ["The measured highest Raman-active phonon that isn't an LO mode is 506 cm⁻¹, between 223 and 252 K, by Raman scattering, on a single crystal (Vtyurin et al., OAJ Materials and Devices, 2021).", "A measured frequency includes anharmonicity, which a harmonic one leaves out, and a mode that the measurement doesn't see can lie higher."], "ground_state": {"method": "r²SCAN", "program": "our DFT code", "energy_above_hull_meV_per_atom": 0, "magnetic_order": "none"}, "notes_on_the_results": {"notes": ["The force constants are from frozen waves at 4 distinct wavevectors, on a superlattice that is at least 12 Å across. One more wave was calculated, where the interpolation was imaginary. One further wave was calculated apart, and the interpolation doesn't use it.", "It isn't settled whether any mode is imaginary. The lowest calculated mode is 6i cm⁻¹ at q = (0, 0, 1/4). That mode's stiffness is within the calculation's noise of zero. It has 46% of its kinetic energy on Rb and 41% on F, and moves the atoms mostly perpendicular to c. F moves furthest.", "The sums over the modes don't count as values, since they need every mode to be real, which is in doubt. With every imaginary mode taken as a real one of the same size, the sums over the zone give a mean frequency of 200 cm⁻¹, a zero-point energy of 37.2 meV per atom, and at 298 K an entropy of 35.1 and a heat capacity of 22.4 J/(K·mol of atoms). The lowest gap in the spectrum runs from 294 to 394 cm⁻¹.", "The dispersion's lines are in the reciprocal axes of the conventional cell, and run from Γ up to the wave that doubles the primitive cell. A point with * is interpolated, which is least sure for the lowest branches, and can make a real mode imaginary. At ζ = 0 the longitudinal modes have their shift for that direction. A mode with * that lies below the lowest calculated one may be the interpolation's own error. Here the interpolation may well make the lowest modes too soft."]}, "run_times": {"this_property": ["Our DFT code, r²SCAN single point, 49 runs: from 8 s (10 atoms, 4×4×4 k-mesh) to 42 s (20 atoms, 32 k-points) on 4 vCPUs (AMD EPYC), summing to 20 min.", "Our DFT code, r²SCAN single point, 14 runs: from 21 s (50 atoms, 15 k-points) to 72 s (80 atoms, 16 k-points) on 16 vCPUs (AMD EPYC), summing to 9.2 min.", "Our DFT code, r²SCAN DFPT permittivity and Born charges with their ground state (10 atoms, 4×4×4 k-mesh, further k-points of its own for the field's response): 8 s on 16 vCPUs (AMD EPYC).", "phonopy, phonon spectrum and thermal properties from given force constants (10 atoms): 5 s on 4 vCPUs (AMD EPYC).", "phonopy, phonon density of states from given force constants (10 atoms): 4 s on 4 vCPUs (AMD EPYC).", "phonopy, phonon dispersion from given force constants (10 atoms): 2 s on 4 vCPUs (AMD EPYC).", "Together these used 3.9 vCPU-hours."]}}